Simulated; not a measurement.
{"formula": "RbC4N5", "space_group": "P2_1/c", "property": "phonon spectrum", "method": {"name": "harmonic phonons by finite displacements in r²SCAN", "program": "The DFT code for the forces and phonopy 4.13 for the interpolation, with our own scripts for the force constants and sums", "known_error": "In our tests of r²SCAN on insulators without moments, the highest optical frequency at Γ, without any longitudinal shift, was typically 1.3% from the measured one (91 crystals) and the entropy at 298 K 1.2% (62), with nine in ten within about 6 and 4%, but one soft polar mode was 30% too low."}, "notes": ["The force constants are from frozen waves at 8 distinct wavevectors, on a superlattice that is at least 14 Å across.", "The LO–TO splitting is from Born charges and ε∞ found by perturbation theory with r²SCAN.", "The optical frequencies at Γ are without the shift of the longitudinal modes.", "The sums over the modes are given whether or not the crystal survives to each temperature, and leave out anharmonicity and thermal expansion.", "An instability between the calculated wavevectors could be missed, as could a weak one to a uniform strain.", "The Debye temperature is that of a Debye spectrum with the same mean frequency, and can lie far from the usual one, which rests on the sound waves.", "The dispersion's lines are in the reciprocal axes of the conventional cell, and run from Γ up to the wave that doubles the primitive cell. A point with * is interpolated, which is least sure for the lowest branches, and can make a real mode imaginary. At ζ = 0 the longitudinal modes have their shift for that direction. Only the lowest and the highest modes are listed, and … stands for the rest.", "Wavevectors q are in the reciprocal axes of the conventional cell.", "The remaining notes are on the crystal's structure and ground state.", "The gap in r²SCAN is typically 20 to 30% too narrow, by our tests."], "structure": {"cell": {"a": 9.424, "b": 10.64, "c": 7.069, "beta": 102.88}, "sites": [["Rb", "4e", 0.1806, 0.1486, 0.4316], ["C", "4e", 0.1922, 0.5445, 0.4852], ["C", "4e", 0.1938, 0.6764, 0.4755], ["C", "4e", 0.3075, 0.7396, 0.0478], ["C", "4e", 0.4516, 0.7367, 0.6467], ["N", "4e", 0.0765, 0.7458, 0.3923], ["N", "4e", 0.1169, 0.6346, 0.9139], ["N", "4e", 0.192, 0.064, 0.9955], ["N", "4e", 0.2548, 0.6224, 0.0066], ["N", "4e", 0.4297, 0.2182, 0.7711]], "relaxed_in": "r²SCAN", "starting_structure": "a measured one from the Crystallography Open Database"}, "values": {"has_imaginary_modes": false, "highest_frequency_cm-1": 2302, "optical_frequencies_at_gamma_cm-1": [38, 42, 46, 46, 48, 52, 53, 54, 61, 61, 62, 67, 67, 68, 72, 75, 79, 82, 83, 87, 89, 90, 96, 99, 102, 102, 102, 105, 105, 105, 108, 124, 126, 127, 136, 140, 150, 179, 186, 187, 196, 202, 209, 216, 223, 229, 235, 236, 238, 491, 491, 495, 495, 496, 496, 497, 498, 539, 539, 539, 540, 555, 556, 558, 558, 654, 654, 654, 655, 669, 669, 669, 670, 719, 719, 719, 720, 727, 727, 728, 728, 1021, 1021, 1022, 1023, 1100, 1101, 1107, 1111, 1186, 1186, 1187, 1188, 1199, 1200, 1202, 1204, 1287, 1287, 1287, 1287, 1389, 1389, 1390, 1390, 1505, 1505, 1506, 1506, 2293, 2293, 2293, 2294, 2295, 2297, 2298, 2298], "highest_longitudinal_frequency_at_gamma_cm-1": 2302, "frequencies_at_zone_boundary_cm-1": {"q = (0, 1/2, 0)": [22, 22, 25, 25, 49, 49, 55, 55, 58, 58, 64, 64, 67, 67, 69, 69, 76, 76, 79, 79, 82, 82, 88, 88, 93, 93, 95, 95, 101, 101, 104, 104, 107, 107, 126, 126, 133, 133, 142, 142, 181, 181, 193, 193, 206, 206, 220, 220, 234, 234, 237, 237, 491, 491, 495, 495, 496, 496, 498, 498, 539, 539, 540, 540, 556, 556, 558, 558, 654, 654, 655, 655, 669, 669, 669, 669, 719, 719, 720, 720, 727, 727, 728, 728, 1021, 1021, 1023, 1023, 1100, 1100, 1109, 1109, 1186, 1186, 1188, 1188, 1200, 1200, 1203, 1203, 1287, 1287, 1287, 1287, 1389, 1389, 1390, 1390, 1505, 1505, 1506, 1506, 2293, 2293, 2294, 2294, 2298, 2298, 2298, 2298], "q = (1/2, 0, 0)": [22, 26, 31, 35, 40, 45, 48, 55, 59, 59, 60, 64, 66, 69, 69, 70, 72, 73, 73, 78, 82, 83, 86, 86, 88, 90, 94, 99, 100, 104, 106, 107, 108, 110, 122, 123, 133, 133, 142, 148, 182, 183, 191, 193, 206, 208, 220, 225, 230, 235, 236, 239, 491, 492, 494, 496, 496, 497, 497, 498, 539, 539, 539, 540, 556, 556, 558, 558, 654, 654, 655, 655, 669, 669, 669, 670, 719, 719, 719, 720, 727, 727, 728, 728, 1021, 1021, 1023, 1023, 1100, 1101, 1108, 1109, 1186, 1186, 1188, 1188, 1199, 1200, 1202, 1205, 1287, 1287, 1288, 1288, 1389, 1389, 1390, 1391, 1505, 1505, 1506, 1506, 2293, 2293, 2294, 2294, 2295, 2296, 2299, 2302], "q = (1/2, 1/2, 0)": [28, 28, 48, 48, 50, 50, 55, 55, 62, 62, 64, 64, 72, 72, 75, 75, 76, 76, 81, 81, 82, 82, 85, 85, 86, 86, 94, 94, 96, 96, 101, 101, 104, 104, 123, 123, 137, 137, 147, 147, 183, 183, 191, 191, 206, 206, 222, 222, 231, 231, 237, 237, 491, 491, 495, 495, 496, 496, 498, 498, 539, 539, 540, 540, 556, 556, 558, 558, 654, 654, 655, 655, 669, 669, 669, 669, 719, 719, 720, 720, 727, 727, 728, 728, 1021, 1021, 1023, 1023, 1100, 1100, 1108, 1108, 1186, 1186, 1188, 1188, 1200, 1200, 1203, 1203, 1287, 1287, 1288, 1288, 1389, 1389, 1390, 1390, 1505, 1505, 1506, 1506, 2293, 2293, 2294, 2294, 2295, 2295, 2301, 2301], "q = (0, 0, 1/2)": [28, 28, 37, 37, 46, 46, 50, 50, 51, 51, 61, 61, 71, 71, 73, 73, 75, 75, 82, 82, 88, 88, 88, 88, 90, 90, 93, 93, 103, 103, 107, 107, 111, 111, 112, 112, 131, 131, 144, 144, 183, 183, 191, 191, 217, 217, 219, 219, 232, 232, 238, 238, 493, 493, 494, 494, 496, 496, 498, 498, 539, 539, 539, 539, 557, 557, 558, 558, 654, 654, 655, 655, 669, 669, 669, 669, 719, 719, 719, 719, 728, 728, 728, 728, 1022, 1022, 1022, 1022, 1103, 1103, 1105, 1105, 1187, 1187, 1187, 1187, 1201, 1201, 1201, 1201, 1287, 1287, 1287, 1287, 1389, 1389, 1390, 1390, 1505, 1505, 1506, 1506, 2293, 2293, 2294, 2294, 2296, 2296, 2297, 2297], "q = (1/2, 0, 1/2)": [30, 30, 31, 31, 40, 40, 53, 53, 54, 54, 56, 56, 60, 60, 73, 73, 78, 78, 81, 81, 83, 83, 85, 85, 94, 94, 95, 95, 106, 106, 108, 108, 110, 110, 112, 112, 131, 131, 147, 147, 186, 186, 189, 189, 213, 213, 223, 223, 232, 232, 238, 238, 493, 493, 494, 494, 496, 496, 497, 497, 539, 539, 539, 539, 557, 557, 558, 558, 654, 654, 655, 655, 669, 669, 669, 669, 719, 719, 719, 719, 728, 728, 728, 728, 1022, 1022, 1022, 1022, 1104, 1104, 1105, 1105, 1187, 1187, 1187, 1187, 1200, 1200, 1202, 1202, 1287, 1287, 1287, 1287, 1389, 1389, 1390, 1390, 1505, 1505, 1505, 1505, 2292, 2292, 2294, 2294, 2296, 2296, 2297, 2297], "q = (1/2, 1/2, 1/2)": [33, 33, 38, 38, 48, 48, 50, 50, 61, 61, 64, 64, 68, 68, 76, 76, 82, 82, 83, 83, 85, 85, 86, 86, 94, 94, 95, 95, 98, 98, 99, 99, 110, 110, 112, 112, 138, 138, 140, 140, 186, 186, 187, 187, 215, 215, 220, 220, 232, 232, 238, 238, 493, 493, 494, 494, 497, 497, 497, 497, 539, 539, 539, 539, 557, 557, 557, 557, 654, 654, 655, 655, 669, 669, 669, 669, 719, 719, 719, 719, 728, 728, 728, 728, 1022, 1022, 1022, 1022, 1104, 1104, 1104, 1104, 1187, 1187, 1187, 1187, 1200, 1200, 1202, 1202, 1287, 1287, 1287, 1287, 1389, 1389, 1390, 1390, 1505, 1505, 1505, 1505, 2293, 2293, 2294, 2294, 2296, 2296, 2297, 2297], "q = (0, 1/2, 1/2)": [38, 38, 39, 39, 49, 49, 55, 55, 61, 61, 66, 66, 74, 74, 75, 75, 79, 79, 85, 85, 87, 87, 90, 90, 91, 91, 92, 92, 94, 94, 99, 99, 110, 110, 114, 114, 134, 134, 142, 142, 183, 183, 191, 191, 215, 215, 219, 219, 233, 233, 236, 236, 493, 493, 494, 494, 497, 497, 497, 497, 539, 539, 539, 539, 557, 557, 557, 557, 654, 654, 655, 655, 669, 669, 669, 669, 719, 719, 719, 719, 728, 728, 728, 728, 1022, 1022, 1022, 1022, 1103, 1103, 1105, 1105, 1187, 1187, 1187, 1187, 1201, 1201, 1201, 1201, 1287, 1287, 1287, 1287, 1389, 1389, 1390, 1390, 1505, 1505, 1505, 1505, 2293, 2293, 2294, 2294, 2296, 2296, 2297, 2297]}, "dispersion_cm-1": {"(ζ, 0, 0)": {"ζ = 0": [0, 0, 0, 38, 42, 46, 46, 48, 52, 53, 54, 61, 61, 62, 67, 67, 68, 72, "…", 2294, 2295, 2297, 2298, 2302], "ζ = 1/4*": [13, 14, 37, 38, 41, 44, 49, 50, 54, 54, 57, 58, 65, 65, 67, "…", 2294, 2295, 2297, 2299, 2302], "ζ = 1/2": [22, 26, 31, 35, 40, 45, 48, 55, 59, 59, 60, 64, 66, 69, 69, "…", 2294, 2295, 2296, 2299, 2302]}, "(0, ζ, 0)": {"ζ = 0": [0, 0, 0, 38, 42, 45, 46, 48, 52, 53, 54, 61, 61, 62, 67, 67, 68, "…", 2294, 2297, 2298, 2298, 2298], "ζ = 1/4*": [10, 12, 33, 34, 39, 47, 51, 52, 53, 59, 61, 62, 63, 65, 66, "…", 2294, 2297, 2298, 2298, 2298], "ζ = 1/2": [22, 22, 25, 25, 49, 49, 55, 55, 59, 59, 65, 65, 67, 67, 69, 69, 76, 76, 79, 79, 82, 82, 88, 88, 93, 93, 95, 95, 101, 101, "…", 1506, 1506, 2293, 2293, 2294, 2294, 2297, 2297, 2298, 2298]}, "(0, 0, ζ)": {"ζ = 0": [0, 0, 0, 38, 42, 46, 47, 48, 52, 53, 54, 61, 62, 62, 67, 67, 68, "…", 2294, 2295, 2297, 2298, 2299], "ζ = 1/4*": [16, 21, 33, 37, 45, 46, 48, 49, 51, 53, 54, 58, 64, 66, 69, "…", 2294, 2295, 2296, 2298, 2298], "ζ = 1/2": [28, 28, 37, 37, 46, 46, 50, 50, 51, 51, 61, 61, 71, 71, 73, 73, 75, 75, 82, 82, 88, 88, 89, 89, 90, 90, 93, 93, 103, 103, "…", 1505, 1505, 2293, 2293, 2294, 2294, 2297, 2297, 2297, 2297]}}, "density_of_states": {"bin_width_cm-1": 200, "percent_of_modes": [37, 7, 13, 13, 0, 10, 10, 3, 0, 0, 0, 7]}, "mean_frequency_cm-1": 653, "mean_frequency_by_element_cm-1": {"Rb": 72, "C": 846, "N": 616}, "debye_temperature_of_the_mean_frequency_K": 1254, "widest_gap_cm-1": 786, "branch_groups": [{"branches": 40, "range_cm-1": [0, 150], "kinetic_energy_percent": {"N": 50, "Rb": 30, "C": 20}}, {"branches": 4, "range_cm-1": [179, 196], "kinetic_energy_percent": {"N": 82, "C": 17}}, {"branches": 8, "range_cm-1": [202, 239], "kinetic_energy_percent": {"N": 57, "C": 43}}, {"branches": 8, "range_cm-1": [491, 498], "kinetic_energy_percent": {"C": 76, "N": 24}}, {"branches": 4, "range_cm-1": [539, 540], "kinetic_energy_percent": {"N": 57, "C": 43}}, {"branches": 4, "range_cm-1": [555, 558], "kinetic_energy_percent": {"C": 86, "N": 14}}, {"branches": 4, "range_cm-1": [654, 655], "kinetic_energy_percent": {"C": 61, "N": 39}}, {"branches": 4, "range_cm-1": [669, 670], "kinetic_energy_percent": {"N": 69, "C": 31}}, {"branches": 4, "range_cm-1": [719, 720], "kinetic_energy_percent": {"N": 90}}, {"branches": 4, "range_cm-1": [727, 729], "kinetic_energy_percent": {"C": 85, "N": 15}}, {"branches": 4, "range_cm-1": [1021, 1023], "kinetic_energy_percent": {"N": 84, "C": 16}}, {"branches": 4, "range_cm-1": [1100, 1111], "kinetic_energy_percent": {"N": 98}}, {"branches": 4, "range_cm-1": [1186, 1188], "kinetic_energy_percent": {"N": 98}}, {"branches": 4, "range_cm-1": [1199, 1205], "kinetic_energy_percent": {"C": 52, "N": 48}}, {"branches": 4, "range_cm-1": [1287, 1288], "kinetic_energy_percent": {"C": 62, "N": 38}}, {"branches": 4, "range_cm-1": [1389, 1391], "kinetic_energy_percent": {"C": 79, "N": 21}}, {"branches": 4, "range_cm-1": [1505, 1506], "kinetic_energy_percent": {"C": 91}}, {"branches": 8, "range_cm-1": [2292, 2302], "kinetic_energy_percent": {"C": 63, "N": 37}}], "zero_point_energy_meV_per_atom": 121.5, "vibrational_free_energy_meV_per_atom": {"50 K": 121, "100 K": 118, "200 K": 105, "298 K": 86, "600 K": 1, "1000 K": -159}, "vibrational_entropy_J_per_K_mol_atoms": {"50 K": 3.7, "100 K": 8.6, "200 K": 15.7, "298 K": 21.0, "600 K": 32.8, "1000 K": 43.5}, "isochoric_heat_capacity_J_per_K_mol_atoms": {"50 K": 5.5, "100 K": 8.7, "200 K": 11.9, "298 K": 14.5, "600 K": 19.4, "1000 K": 22.2}, "isochoric_specific_heat_at_298_K_J_per_g_K": 0.712, "mean_on_site_force_constant_N_per_m": {"Rb": 30, "C": 826, "N": 590}, "rms_displacement_along_one_axis_at_298_K_Å": {"Rb": 0.182, "C": 0.18, "N": 0.208}, "rms_displacement_along_one_axis_at_0_K_Å": {"Rb": 0.058, "C": 0.073, "N": 0.083}, "rms_displacement_by_axis_at_298_K_Å": {"Rb": {"a": 0.179, "b": 0.156, "c": 0.215}, "C": {"a": 0.174, "b": 0.169, "c": 0.199}, "N": {"a": 0.199, "b": 0.187, "c": 0.241}}}, "ground_state": {"method": "r²SCAN", "program": "dft", "energy_above_hull_meV_per_atom": 294, "magnetic_order": "none"}, "notes_on_the_results": {"notes": ["The zone's boundary is listed only where a wave doubles the cell. The softest mode there has 45% of its kinetic energy on Rb, 35% on N and 20% on C, and moves the atoms mostly along c."]}, "run_times": {"this_property": ["r²SCAN single point, 271 runs: from 8 s (40 atoms, 32 k-points) to 3.7 min (80 atoms, 16 k-points) on 16 vCPUs, summing to 3.0 h.", "r²SCAN DFPT permittivity and Born charges with their ground state (40 atoms, 20 k-points, further k-points of its own for the field's response): 58 s on 16 vCPUs (Intel Xeon).", "phonopy, phonon spectrum and thermal properties from given force constants (40 atoms): 14 s on 4 vCPUs (AMD EPYC).", "phonopy, phonon density of states from given force constants (40 atoms): 5 s on 4 vCPUs (AMD EPYC).", "phonopy, phonon dispersion from given force constants (40 atoms): 3 s on 4 vCPUs (AMD EPYC).", "Together these used 48 vCPU-hours."]}}